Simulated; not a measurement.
{"formula": "AgTeSe2", "space_group": "Pmn2_1", "property": "electric field gradients and quadrupole couplings", "method": {"name": "r²SCAN+rVV10", "program": "dft", "known_error": "In our tests on 74 crystals, 83 quadrupole couplings of various elements lay typically 10% from the measured ones, and within 25% four times in five, though small ones can be far off."}, "notes": ["The gradients are for atoms at rest. Vzz is the tensor's principal value of largest size. A site's number counts its element's sites in the structure's order.", "Spin–orbit coupling is left out, which can move the gradients at and beside Te. In our tests it moved some heavy elements' by next to nothing, and Bi's in Bi₂Se₃ by over half."], "caution": "Some of these results are doubtful; see the notes after them.", "structure": {"cell": {"a": 3.716, "b": 7.752, "c": 7.413}, "sites": [["Ag", "2a", 0, 0.1887, 0], ["Te", "2a", 0, 0.7198, 0.0224], ["Se", "2a", 0, 0.4537, 0.2064], ["Se", "2a", 0, 0.9381, 0.2768]], "relaxed_in": "r²SCAN+rVV10", "starting_structure": "a calculated one from the Alexandria database"}, "values": {"sites": {"Ag": {"Vzz_1e21_V_per_m2": -8.08, "asymmetry": 0.26, "Vzz_axis": "towards a neighbouring Se"}, "Te": {"Vzz_1e21_V_per_m2": -43.6, "asymmetry": 0.74}, "Se1": {"Vzz_1e21_V_per_m2": 40.2, "asymmetry": 0.2}, "Se2": {"Vzz_1e21_V_per_m2": 30.7, "asymmetry": 0.15}}}, "ground_state": {"method": "r²SCAN+rVV10", "program": "dft", "energy_above_hull_meV_per_atom": 60, "magnetic_order": "none"}, "notes_on_the_results": {"notes": ["By Löwdin's projections, Ag's d orbitals hold 9.86 electrons, and dxy + dx²−y² − (dxz + dyz)/2 − dz² is +0.04, with z along the axis of Vzz. These counts move charge from anions to cations, so they compare only between sites with like neighbours, and to about 0.03 electron. A positive imbalance makes Vzz more positive, but uneven p orbitals, which aren't counted, often outweigh it.", "At Te, Se1 and Se2, a coarser mesh of k-points may change the gradient by up to a quarter, or by 0.04 × 10²¹ V/m² where it is small.", "The remaining notes are on the crystal's structure and ground state.", "Another structure of this formula, one from Alexandria in space group P4/mmm, lies 29 meV per atom below the crystal."]}, "run_times": {"this_property": ["r²SCAN+rVV10 single point with electric field gradients, 2 runs (8 atoms): 16 s (864 k-points) and 52 s (1,792 k-points) on 16 vCPUs.", "r²SCAN+rVV10 single point (8 atoms, 400 k-points): 1.8 min on 4 vCPUs (Intel Xeon).", "Together these used 25 vCPU-minutes."]}}